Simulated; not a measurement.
{"formula": "CsUNb2O8", "space_group": "P-3m1", "property": "Bader charges", "method": {"name": "r²SCAN+U (U = 1 eV on uranium), with Bader's analysis of the density", "program": "our DFT code", "known_error": "In our tests on over 100 crystals, our DFT code's and VASP's mean charges of an element differed by 0.01 e in the median, and by about 0.3 e at most, in perchlorates, where our DFT code's match a calculation with all the electrons."}, "notes": ["Sites are numbered by element in the order of the structure's list, and are given only where an element's atoms differ by 0.05 e or more.", "A Bader charge is not an oxidation state: in a salt it's usually smaller, and in an alloy it also counts how the atoms share the space.", "Our own script averages the atoms' charges, and gives any maximum of the density on a bond between two like atoms of a non-metal or metalloid to those atoms.", "The values leave out spin–orbit coupling.", "The remaining notes are on the crystal's structure and ground state.", "The ground state's moments on uranium are the spins alone, without the orbital moments that spin–orbit coupling brings. The real moments on uranium, and their order, may be quite different, or they may vanish.", "In our tests on UO₂, CeO₂ and CeF₃, the gap in r²SCAN+U was about 1 to 3 eV too narrow (against the measured gaps in Chen and Kaltsoyannis, J. Phys. Chem. C 126, 11426, 2022; Lukens et al., Chemical Science, 2023; and Itoh et al., Journal of Luminescence, 2009).", "With spin–orbit coupling a gap in r²SCAN+U is usually too narrow, so it needn't be nearer the real one than the gap without.", "r²SCAN+U can choose the wrong magnetic order, or give one to a crystal that really has none."], "caution": "The crystal's structure or ground state is in some doubt; see the notes after the results.", "structure": {"cell": {"a": 6.084, "c": 8.203}, "sites": [["Cs", "1a", 0, 0, 0], ["U", "1b", 0, 0, 0.5], ["Nb", "2d", "1/3", "2/3", 0.2714], ["O", "2d", "1/3", "2/3", 0.0589], ["O", "6i", 0.1634, 0.8366, 0.3442]], "relaxed_in": "r²SCAN+U (U = 1 eV on uranium)", "starting_structure": "a calculated one from the Alexandria database"}, "values": {"mean_charges_e": {"Cs": 0.91, "U": 2.97, "Nb": 2.7, "O": -1.16}, "charges_of_unlike_sites_e": {"O1": -1.04, "O2": -1.2}, "mean_basin_volumes_Å3": {"Cs": 37.5, "U": 15.7, "Nb": 12.4, "O": 20.0}}, "ground_state": {"method": "r²SCAN+U", "program": "our DFT code", "energy_above_hull_meV_per_atom": 99, "magnetic_order": "ferromagnetic", "kind_of_order_is_decided_in_this_method": false}, "notes_on_the_results": {"notes": ["The basins leave out 10% of the cell, where the density is under 0.001 electrons per bohr³.", "The remaining notes are on the crystal's structure and ground state.", "The magnetic order is undecided, since the lowest states are too close to rank with confidence."]}, "run_times": {"this_property": ["Our DFT code, r²SCAN+U single point with Bader charges (12 atoms, 144 k-points, spin-polarised): 66 s on 4 vCPUs (Intel Xeon)."]}}